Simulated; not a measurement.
{"material": "monolayer MoS₂ on Ta(110)", "family": "contacts to monolayer semiconductors", "design": {"channel": "MoS2", "contact": "Ta", "face": null}, "system": "monolayer MoS₂ on Ta(110)", "channel": "MoS₂", "contact": "Ta", "contact_structure": "bcc", "contact_face": "(110)", "method": "One unstrained sheet on a slab of the contact, relaxed in r²SCAN+rVV10 by our DFT code, with 0.1 eV of Gaussian smearing, from a structure that the learned potential PET-MAD had chosen and relaxed. The free sheet's HSE06 band edges, with spin–orbit shifts from r²SCAN in VASP, are placed by the electrostatic potential at the sheet's innermost atoms. The values are the cells' weighted mean.", "check_against_measurements": {"summary": "Against published spectra of 18 monolayers on clean conductors (such as those of Bruix et al.), hole barriers were 0.20 eV off (root mean square, and 0.64 at worst), and the change from one channel to another 0.13 eV off, while three monolayer transistors' electron barriers (Xing et al. and Liu et al.) were 0.16 to 0.63 eV under the calculated ones. The change from one contact to another is much less sure: in those spectra it was 0.23 eV off, no better than predicting no change (0.20), and in devices, mostly of thicker flakes that were calculated as one sheet, it was 0.34 eV off against 0.42, a gain that rests on one laboratory's series, with only 5 of 14 large calculated changes measured at half their size or more. One more measured contact gave no result, as its relaxation didn't settle. A later comparison, with one spectrum each of MoSSe, WSSe, PtTe₂, phosphorene, arsenene and PbI₂ (such as that of Sakano et al.), was worse: their hole barriers were 0.38 eV off (0.73 for phosphorene), and a change of channel 0.41 eV, against 0.73 for predicting none. Beyond those, only the dichalcogenides of Mo and W, PtSe₂, InSe and GaSe were compared. The other properties, the metallic compounds and most of the other contacts weren't.", "properties": {"electron barrier": {"bar": "missed, with an error of 0.23 eV in a change of contact in spectra, against 0.20 for predicting no change, though it met the bar in devices and, over all the spectra, for a change of channel", "least_change_taken_as_resolved": "0.45 eV"}, "hole barrier": {"bar": "missed, with an error of 0.23 eV in a change of contact in spectra, against 0.20 for predicting no change, though it met the bar in devices and, over all the spectra, for a change of channel", "least_change_taken_as_resolved": "0.45 eV"}}, "failed": {"a barrier's change between two contacts, against spectra": "an error in a change of 0.23 eV, against a bar of 0.40 and 0.20 for predicting no change, though it beat that against devices"}}, "limits": "This is an ideal, clean and static contact to an undoped sheet, unlike a metal that is evaporated straight onto one. The free sheet's edges are moved rigidly, which leaves out the contact's screening of the gap and the mixing of their states. Barriers read from transistors can be far lower. Only pure Fe, Co and Ni have spin, and no charge density wave is looked for, though a contact's free top layer can relax into one. The sheet can shift one thin slab's work function by up to about 0.3 eV.", "caution": "Some of these results are doubtful; see the notes after them.", "definitions": "The electron barrier is the sheet's conduction edge less the Fermi level, and the hole barrier the Fermi level less its valence edge. The spacing is between the two facing planes of atoms. The work of separation parts the two without letting either relax.", "free_sheet": {"structure": "2H", "lattice_A": [3.172, 3.172], "ionisation_energy_eV": 6.305, "electron_affinity_eV": 4.228}, "values": {"electron_barrier_eV": 0.889, "hole_barrier_eV": 1.189, "work_function_of_slab_underside_eV": 4.932, "vacuum_level_change_on_adding_sheet_eV": 0.017, "rigid_work_of_separation_J_per_m2": 2.52, "spacing_between_outer_planes_A": 1.96}, "cells": [{"contact_thickness": "4 planes", "contact_strains": [0.0242, -0.0153], "area_A2": 69.72, "weight": 0.5, "values": {"electron_barrier_eV": 0.897, "hole_barrier_eV": 1.181, "work_function_of_slab_underside_eV": 4.928, "vacuum_level_change_on_adding_sheet_eV": 0.028, "rigid_work_of_separation_J_per_m2": 2.486, "spacing_between_outer_planes_A": 1.963}, "largest_force_eV_per_A": 0.036, "structure_from_learned_potential": {"cell_A": [[0.0, 5.495, 0.0], [-12.689, 0.0, 0.0], [0.0, 0.0, 26.188]], "symbols": ["Mo", "S", "S", "Mo", "S", "S", "Mo", "S", "S", "Mo", "S", "S", "Mo", "S", "S", "Mo", "S", "S", "Mo", "S", "S", "Mo", "S", "S", "Ta", "Ta", "Ta", "Ta", "Ta", "Ta", "Ta", "Ta", "Ta", "Ta", "Ta", "Ta", "Ta", "Ta", "Ta", "Ta", "Ta", "Ta", "Ta", "Ta", "Ta", "Ta", "Ta", "Ta", "Ta", "Ta", "Ta", "Ta", "Ta", "Ta", "Ta", "Ta", "Ta", "Ta", "Ta", "Ta"], "positions_A": [[-21.812, 5.555, 17.408], [-21.881, 7.345, 18.937], [-21.789, 7.457, 15.613], [-23.486, 8.232, 17.396], [-23.401, 10.088, 18.894], [-23.417, 10.175, 15.674], [-18.613, 5.561, 17.597], [-18.667, 7.341, 19.165], [-18.569, 7.309, 15.927], [-20.175, 8.21, 17.515], [-20.294, 10.089, 19.003], [-20.102, 10.11, 15.866], [-15.466, 5.558, 17.563], [-15.424, 7.269, 19.188], [-15.536, 7.168, 15.779], [-17.004, 8.096, 17.61], [-17.024, 10.028, 19.098], [-17.055, 9.969, 16.0], [-12.305, 5.576, 17.422], [-12.274, 7.316, 19.016], [-12.381, 7.291, 15.677], [-13.94, 8.055, 17.496], [-13.828, 10.004, 18.966], [-13.945, 9.934, 15.82], [-2.863, 4.987, 13.957], [-1.403, 2.523, 13.947], [0.057, -0.02, 13.957], [-5.652, 4.308, 13.834], [-4.301, 1.891, 13.789], [-8.422, 3.639, 13.807], [-7.074, 1.198, 13.856], [-11.176, 2.982, 13.897], [-9.837, 0.537, 13.747], [-2.115, 0.916, 11.575], [-0.705, 3.968, 11.575], [-11.984, 1.526, 11.575], [-4.935, 0.305, 11.575], [-3.525, 3.358, 11.575], [-7.754, 5.189, 11.575], [-6.345, 2.747, 11.575], [-10.574, 4.579, 11.575], [-9.164, 2.137, 11.575], [-1.41, 2.442, 9.2], [0.0, 0.0, 9.2], [-11.279, 3.052, 9.2], [-4.23, 1.832, 9.2], [-2.82, 4.884, 9.2], [-7.05, 1.221, 9.2], [-5.64, 4.274, 9.2], [-9.869, 0.61, 9.2], [-8.46, 3.663, 9.2], [-0.705, 3.968, 7.0], [-11.984, 1.526, 7.0], [-10.574, 4.579, 7.0], [-3.525, 3.358, 7.0], [-2.115, 0.916, 7.0], [-6.345, 2.747, 7.0], [-4.935, 0.305, 7.0], [-9.164, 2.137, 7.0], [-7.754, 5.189, 7.0]]}, "structure_after_dft": {"cell_A": [[0.0, 5.495, 0.0], [-12.689, 0.0, 0.0], [0.0, 0.0, 26.188]], "symbols": ["Mo", "S", "S", "Mo", "S", "S", "Mo", "S", "S", "Mo", "S", "S", "Mo", "S", "S", "Mo", "S", "S", "Mo", "S", "S", "Mo", "S", "S", "Ta", "Ta", "Ta", "Ta", "Ta", "Ta", "Ta", "Ta", "Ta", "Ta", "Ta", "Ta", "Ta", "Ta", "Ta", "Ta", "Ta", "Ta", "Ta", "Ta", "Ta", "Ta", "Ta", "Ta", "Ta", "Ta", "Ta", "Ta", "Ta", "Ta", "Ta", "Ta", "Ta", "Ta", "Ta", "Ta"], "positions_A": [[-21.967, 5.406, 17.452], [-22.03, 7.23, 18.962], [-21.87, 7.421, 15.631], [-23.548, 8.174, 17.36], [-23.562, 9.961, 18.922], [-23.508, 10.099, 15.68], [-18.74, 5.336, 17.621], [-18.774, 7.184, 19.151], [-18.752, 7.115, 16.007], [-20.329, 8.098, 17.566], [-20.44, 9.959, 19.08], [-20.295, 9.947, 15.976], [-15.592, 5.292, 17.49], [-15.517, 7.129, 19.041], [-15.648, 7.079, 15.838], [-17.162, 8.049, 17.578], [-17.126, 9.893, 19.123], [-17.225, 9.834, 15.963], [-12.432, 5.387, 17.37], [-12.395, 7.2, 18.908], [-12.448, 7.226, 15.698], [-14.022, 8.066, 17.408], [-13.944, 9.895, 18.953], [-14.042, 9.878, 15.75], [-2.879, 4.987, 13.9], [-1.425, 2.5, 13.959], [0.06, -0.057, 13.952], [-5.637, 4.341, 13.795], [-4.283, 1.914, 13.82], [-8.358, 3.621, 13.801], [-7.011, 1.254, 13.784], [-11.151, 2.924, 13.907], [-9.77, 0.471, 13.779], [-2.115, 0.916, 11.562], [-0.705, 3.968, 11.562], [-11.984, 1.526, 11.562], [-4.935, 0.305, 11.562], [-3.525, 3.358, 11.562], [-7.754, 5.189, 11.562], [-6.345, 2.747, 11.562], [-10.574, 4.579, 11.562], [-9.164, 2.137, 11.562], [-1.41, 2.442, 9.242], [0.0, 0.0, 9.242], [-11.279, 3.052, 9.242], [-4.23, 1.832, 9.242], [-2.82, 4.884, 9.242], [-7.05, 1.221, 9.242], [-5.64, 4.274, 9.242], [-9.869, 0.61, 9.242], [-8.46, 3.663, 9.242], [-0.705, 3.968, 7.035], [-11.984, 1.526, 7.035], [-10.574, 4.579, 7.035], [-3.525, 3.358, 7.035], [-2.115, 0.916, 7.035], [-6.345, 2.747, 7.035], [-4.935, 0.305, 7.035], [-9.164, 2.137, 7.035], [-7.754, 5.189, 7.035]]}}, {"contact_thickness": "5 planes", "contact_strains": [0.0242, -0.0153], "area_A2": 69.72, "weight": 0.5, "values": {"electron_barrier_eV": 0.881, "hole_barrier_eV": 1.197, "work_function_of_slab_underside_eV": 4.937, "vacuum_level_change_on_adding_sheet_eV": 0.006, "rigid_work_of_separation_J_per_m2": 2.554, "spacing_between_outer_planes_A": 1.957}, "largest_force_eV_per_A": 0.022, "structure_from_learned_potential": {"cell_A": [[0.0, 5.495, 0.0], [-12.689, 0.0, 0.0], [0.0, 0.0, 28.516]], "symbols": ["Mo", "S", "S", "Mo", "S", "S", "Mo", "S", "S", "Mo", "S", "S", "Mo", "S", "S", "Mo", "S", "S", "Mo", "S", "S", "Mo", "S", "S", "Ta", "Ta", "Ta", "Ta", "Ta", "Ta", "Ta", "Ta", "Ta", "Ta", "Ta", "Ta", "Ta", "Ta", "Ta", "Ta", "Ta", "Ta", "Ta", "Ta", "Ta", "Ta", "Ta", "Ta", "Ta", "Ta", "Ta", "Ta", "Ta", "Ta", "Ta", "Ta", "Ta", "Ta", "Ta", "Ta", "Ta", "Ta", "Ta", "Ta", "Ta", "Ta", "Ta", "Ta", "Ta"], "positions_A": [[-21.817, 5.559, 19.733], [-21.883, 7.35, 21.262], [-21.792, 7.463, 17.937], [-23.487, 8.237, 19.723], [-23.403, 10.092, 21.222], [-23.421, 10.178, 18.001], [-18.616, 5.564, 19.922], [-18.672, 7.347, 21.487], [-18.57, 7.318, 18.255], [-20.182, 8.218, 19.838], [-20.297, 10.095, 21.328], [-20.107, 10.119, 18.187], [-15.47, 5.562, 19.892], [-15.426, 7.276, 21.516], [-15.54, 7.176, 18.112], [-17.005, 8.108, 19.938], [-17.029, 10.036, 21.428], [-17.056, 9.977, 18.328], [-12.306, 5.58, 19.75], [-12.275, 7.321, 21.342], [-12.384, 7.294, 18.005], [-13.942, 8.062, 19.824], [-13.83, 10.009, 21.294], [-13.948, 9.94, 18.149], [-2.864, 4.984, 16.279], [-1.406, 2.523, 16.274], [0.054, -0.017, 16.284], [-5.652, 4.305, 16.16], [-4.301, 1.887, 16.114], [-8.423, 3.637, 16.13], [-7.075, 1.195, 16.185], [-11.178, 2.983, 16.224], [-9.839, 0.537, 16.074], [-2.115, 0.916, 13.904], [-0.705, 3.968, 13.904], [-11.984, 1.526, 13.904], [-4.935, 0.305, 13.904], [-3.525, 3.358, 13.904], [-7.754, 5.189, 13.904], [-6.345, 2.747, 13.904], [-10.574, 4.579, 13.904], [-9.164, 2.137, 13.904], [-1.41, 2.442, 11.57], [0.0, 0.0, 11.57], [-11.279, 3.052, 11.57], [-4.23, 1.832, 11.57], [-2.82, 4.884, 11.57], [-7.05, 1.221, 11.57], [-5.64, 4.274, 11.57], [-9.869, 0.61, 11.57], [-8.46, 3.663, 11.57], [-0.705, 3.968, 9.189], [-11.984, 1.526, 9.189], [-10.574, 4.579, 9.189], [-3.525, 3.358, 9.189], [-2.115, 0.916, 9.189], [-6.345, 2.747, 9.189], [-4.935, 0.305, 9.189], [-9.164, 2.137, 9.189], [-7.754, 5.189, 9.189], [0.0, 0.0, 7.0], [-11.279, 3.052, 7.0], [-9.869, 0.61, 7.0], [-2.82, 4.884, 7.0], [-1.41, 2.442, 7.0], [-5.64, 4.274, 7.0], [-4.23, 1.832, 7.0], [-8.46, 3.663, 7.0], [-7.05, 1.221, 7.0]]}, "structure_after_dft": {"cell_A": [[0.0, 5.495, 0.0], [-12.689, 0.0, 0.0], [0.0, 0.0, 28.516]], "symbols": ["Mo", "S", "S", "Mo", "S", "S", "Mo", "S", "S", "Mo", "S", "S", "Mo", "S", "S", "Mo", "S", "S", "Mo", "S", "S", "Mo", "S", "S", "Ta", "Ta", "Ta", "Ta", "Ta", "Ta", "Ta", "Ta", "Ta", "Ta", "Ta", "Ta", "Ta", "Ta", "Ta", "Ta", "Ta", "Ta", "Ta", "Ta", "Ta", "Ta", "Ta", "Ta", "Ta", "Ta", "Ta", "Ta", "Ta", "Ta", "Ta", "Ta", "Ta", "Ta", "Ta", "Ta", "Ta", "Ta", "Ta", "Ta", "Ta", "Ta", "Ta", "Ta", "Ta"], "positions_A": [[-21.964, 5.406, 19.785], [-22.04, 7.242, 21.282], [-21.868, 7.431, 17.951], [-23.561, 8.183, 19.677], [-23.569, 9.965, 21.245], [-23.508, 10.114, 17.998], [-18.752, 5.349, 19.95], [-18.778, 7.198, 21.481], [-18.765, 7.128, 18.337], [-20.331, 8.116, 19.898], [-20.444, 9.972, 21.416], [-20.299, 9.954, 18.298], [-15.595, 5.302, 19.816], [-15.519, 7.14, 21.364], [-15.657, 7.09, 18.164], [-17.169, 8.06, 19.905], [-17.13, 9.906, 21.448], [-17.236, 9.848, 18.292], [-12.436, 5.39, 19.691], [-12.399, 7.203, 21.229], [-12.452, 7.233, 18.013], [-14.022, 8.073, 19.729], [-13.947, 9.901, 21.277], [-14.051, 9.886, 18.071], [-2.881, 4.993, 16.221], [-1.43, 2.509, 16.29], [0.052, -0.056, 16.279], [-5.642, 4.341, 16.122], [-4.284, 1.918, 16.147], [-8.359, 3.618, 16.129], [-7.009, 1.255, 16.113], [-11.156, 2.921, 16.237], [-9.775, 0.469, 16.111], [-2.115, 0.916, 13.871], [-0.705, 3.968, 13.871], [-11.984, 1.526, 13.871], [-4.935, 0.305, 13.871], [-3.525, 3.358, 13.871], [-7.754, 5.189, 13.871], [-6.345, 2.747, 13.871], [-10.574, 4.579, 13.871], [-9.164, 2.137, 13.871], [-1.41, 2.442, 11.572], [0.0, 0.0, 11.572], [-11.279, 3.052, 11.572], [-4.23, 1.832, 11.572], [-2.82, 4.884, 11.572], [-7.05, 1.221, 11.572], [-5.64, 4.274, 11.572], [-9.869, 0.61, 11.572], [-8.46, 3.663, 11.572], [-0.705, 3.968, 9.248], [-11.984, 1.526, 9.248], [-10.574, 4.579, 9.248], [-3.525, 3.358, 9.248], [-2.115, 0.916, 9.248], [-6.345, 2.747, 9.248], [-4.935, 0.305, 9.248], [-9.164, 2.137, 9.248], [-7.754, 5.189, 9.248], [0.0, 0.0, 7.037], [-11.279, 3.052, 7.037], [-9.869, 0.61, 7.037], [-2.82, 4.884, 7.037], [-1.41, 2.442, 7.037], [-5.64, 4.274, 7.037], [-4.23, 1.832, 7.037], [-8.46, 3.663, 7.037], [-7.05, 1.221, 7.037]]}}], "notes_on_the_results": {"notes": ["a bond in the sheet has changed by over 10%, so the barriers only say where the free sheet's edges would lie"]}, "run_times": ["starting structure from the learned potential PET-MAD, 2 runs (60 to 69 atoms): 41 to 42 s each on 16 vCPUs (AMD EPYC).", "r²SCAN+rVV10 relaxation in our DFT code, 2 runs (60 to 69 atoms): 590 to 888 s each on 16 vCPUs (AMD EPYC, Intel Xeon).", "r²SCAN+rVV10 single point in our DFT code (60 atoms): 118 s on 16 vCPUs (Intel Xeon).", "r²SCAN+rVV10 single points on the whole and its two parts in our DFT code, 2 runs (60 to 69 atoms): 190 to 241 s each on 16 vCPUs (AMD EPYC, Intel Xeon).", "r²SCAN+rVV10 single point in our DFT code (69 atoms): 152 s on 60 vCPUs (Intel Xeon)."]}